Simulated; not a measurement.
{"formula": "Cu4AuZn5", "space_group": "P4/mmm", "property": "Bader charges", "method": {"name": "r²SCAN, with Bader's analysis of the density", "program": "our DFT code", "known_error": "In our tests on over 100 crystals, our DFT code's and VASP's mean charges of an element differed by 0.01 e in the median, and by about 0.3 e at most, in perchlorates, where our DFT code's match a calculation with all the electrons."}, "notes": ["Sites are numbered by element in the order of the structure's list, and are given only where an element's atoms differ by 0.05 e or more.", "A Bader charge is not an oxidation state: in a salt it's usually smaller, and in an alloy it also counts how the atoms share the space.", "Our own script averages the atoms' charges, and gives any maximum of the density on a bond between two like atoms of a non-metal or metalloid to those atoms.", "Electrons between the atoms, as in an electride, count as an atom's unless the density has a maximum there.", "The values leave out spin–orbit coupling."], "values": {"mean_charges_e": {"Cu": -0.17, "Au": -0.6, "Zn": 0.25}, "charges_of_unlike_sites_e": {"Zn1": 0.17, "Zn2": 0.37, "Zn3": 0.18}, "mean_basin_volumes_Å3": {"Cu": 12.8, "Au": 19.4, "Zn": 12.1}}, "structure": {"cell": {"a": 2.984, "c": 14.695}, "sites": [["Cu", "2g", 0, 0, 0.2139], ["Cu", "2g", 0, 0, 0.4043], ["Au", "1a", 0, 0, 0], ["Zn", "1d", 0.5, 0.5, 0.5], ["Zn", "2h", 0.5, 0.5, 0.1177], ["Zn", "2h", 0.5, 0.5, 0.3084]], "relaxed_in": "r²SCAN", "starting_structure": "a calculated one from the Alexandria database"}, "ground_state": {"method": "r²SCAN", "program": "our DFT code", "energy_above_hull_meV_per_atom": 9, "magnetic_order": "none"}, "run_times": {"this_property": ["Our DFT code, r²SCAN single point with Bader charges (10 atoms, 676 k-points): 38 s on 4 vCPUs (AMD EPYC)."]}}